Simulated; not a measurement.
{"formula": "Zr4GeP", "space_group": "P4/mcc", "property": "relaxed structure and formation energy", "method": {"name": "r²SCAN", "program": "dft", "known_error": "On alloys and other crystals with few anions or none in our tests, it missed measured formation enthalpies by 0.05 eV per atom and volumes by 1.5% on average. Its competing phases and elements may have used any of our builds. Put on one zero, their energies agreed within 0.13 meV per atom in nine of ten, but about one magnetic run in fifty ended in another state."}, "notes": ["A learned potential took the relaxation's first steps, and DFT finished it. No distortion of lower symmetry was looked for, except any that an order of spins or orbitals brings, so the crystal may be unstable against one.", "The hull is built from a list of measured and predicted phases of these elements, in the same method. Most of those were relaxed by a learned potential and then loosely by DFT, which in a few left the potential's cell as it was.", "In our tests the cohesive energies of 22 transition metals missed by 0.4 eV per atom on average, and a compound carries its elements' errors in proportion.", "The states at the Fermi level are averaged over about 0.1 eV.", "Our list of phases has no other structure of this formula, so none was compared."], "structure": {"cell": {"a": 6.541, "c": 5.394}, "sites": [["Zr", "8m", 0.1644, 0.3465, 0], ["Ge", "2a", 0, 0, 0.25], ["P", "2c", 0.5, 0.5, 0.25]], "relaxed_in": "r²SCAN", "before_relaxation": {"source": "a calculated one from the Alexandria database", "space_group": "P4/mcc", "cell": {"a": 6.557, "c": 5.408}, "sites": [["Zr", "8m", 0.1654, 0.3467, 0], ["Ge", "2a", 0, 0, 0.25], ["P", "2c", 0.5, 0.5, 0.25]]}}, "values": {"formation_energy_eV_per_atom": -0.985, "energy_above_hull_meV_per_atom": 16, "cohesive_energy_eV_per_atom": 5.99, "band_gap_eV": 0.0, "states_at_fermi_level_per_eV_per_atom": 0.34, "unenhanced_sommerfeld_coefficient_mJ_per_K2_per_mol_of_atoms": 0.79, "density_g_per_cm3": 6.74, "volume_Å3_per_atom": 19.23, "magnetic_order": "none", "dimensions_of_bonding": 3, "is_polar": false, "nearest_neighbours_Å": {"Ge–Ge": 2.7, "P–P": 2.7, "Zr–P": 2.77}, "neighbours": {"Zr": "2 P at 2.77 Å, 2 Ge at 2.85 Å and 11 Zr at 2.94 to 3.55 Å", "Ge": "2 Ge at 2.70 Å and 8 Zr at 2.85 Å", "P": "2 P at 2.70 Å and 8 Zr at 2.77 Å"}, "lowest_mixture_of_other_formulas": [{"formula": "Zr2Ge", "space_group": "I4/mcm", "share_of_atoms": 0.5, "formation_energy_eV_per_atom": -0.806, "structure_is_by_analogy": true}, {"formula": "Zr7P4", "space_group": "C2/m", "share_of_atoms": 0.367, "formation_energy_eV_per_atom": -1.286, "structure_is_from": "the Materials Project"}, {"formula": "Zr3P", "space_group": "P4_2/n", "share_of_atoms": 0.133, "formation_energy_eV_per_atom": -0.944, "structure_is_from": "the Materials Project"}], "energy_above_that_mixture_meV_per_atom": 16}, "notes_on_the_results": {"notes": ["The formation energy is relative to ω-Zr (lower in r²SCAN than its usual form), diamond Ge and black P (measured enthalpies usually start from red P or else from white P, which lies higher).", "No lower state came from starting with parallel spins."]}, "run_times": {"relaxation_and_ground_state": ["The learned potential PET-MAD, first guess at the structure, which DFT may not use (12 atoms): 15 s on 4 vCPUs (AMD EPYC).", "r²SCAN single point, 5 runs (12 atoms): from 10 s (144 k-points, light settings) to 19 s (384 k-points) on 4 vCPUs (AMD EPYC), summing to 79 s.", "r²SCAN relaxation, 2 runs (12 atoms): 8 s (160 k-points, 5 steps) and 14 s (384 k-points, 4 steps) on 16 vCPUs (AMD EPYC).", "r²SCAN single point with band energies (12 atoms, 180 k-points, bands at 100 k-points): 11 s on 16 vCPUs (AMD EPYC).", "Together these used 15 vCPU-minutes."]}}